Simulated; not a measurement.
{"formula": "BaSiN2", "space_group": "Cmce", "property": "point defect", "of": {"defect": "Ce on Ba's site"}, "method": {"name": "HSE06 supercell at one k-point, with the atoms held where r²SCAN left them after a search in PBEsol, and corrected for its size", "program": "VASP 6.6.1, with our DFT code for the band gap and the permittivities, and pydefect 0.10.1 for the correction", "known_error": "Levels of a 4f shell weren't checked against measurement, but in r²SCAN Eu's lay 1.1 and 2.9 eV nearer the valence band, in two crystals, than an empirical model of spectra puts them."}, "notes": ["Charges from +2 to −4 were calculated, in a supercell of 64 atoms whose images lie 9.9 Å apart. There, at one mean-value k-point, away from Γ, VASP relaxed 32 defect structures with PBEsol, and then, with r²SCAN, the best at each charge that the defect held. A relaxation stops, often at its first step in the second functional, once it is predicted to gain under 4 meV more in the first or 8 meV in the second, and that gain is counted. One that runs out of steps may have up to 50 meV left. The size correction (after Kumagai and Oba) uses a static permittivity of 14.2 to 15.8 by axis.", "Where Ce has a partly filled d or f shell, its levels are less sure, since its structures and spins come from semilocal functionals, and a hybrid too can misplace such a shell. Spin–orbit coupling is left out, though it is strong in the f shell of Ce.", "Each charge's spin was chosen at a k-point that splits degenerate levels, and in PBEsol unless another came close there, so a higher one may be the true one. Only the nearest neighbours are listed, so longer bonds may be left out.", "The remaining notes are on the crystal's structure and ground state.", "The gap in r²SCAN is typically 20 to 30% too narrow, by our tests."], "caution": "Some of these results are doubtful; see the notes after them.", "values": {"host_band_gap_eV": 4.12, "stable_charges": [1, 0, -1], "transition_levels": [{"charges": "+1/0", "above_valence_band_eV": 3.09, "below_conduction_band_eV": 1.03}, {"charges": "0/-1", "above_valence_band_eV": 3.54, "below_conduction_band_eV": 0.58}]}, "structure": {"cell": {"a": 5.612, "b": 11.447, "c": 7.594}, "sites": [["Ba", "8f", 0, 0.1639, 0.0639], ["Si", "8f", 0, 0.0487, 0.6402], ["N", "8e", 0.25, 0.4045, 0.25], ["N", "8f", 0, 0.1012, 0.4201]], "relaxed_in": "r²SCAN", "starting_structure": "a measured one from the Crystallography Open Database"}, "ground_state": {"method": "r²SCAN", "program": "our DFT code", "energy_above_hull_meV_per_atom": 0, "magnetic_order": "none"}, "notes_on_the_results": {"notes": ["VASP then ran HSE06 on six of the defect's structures and on the perfect cell, with the atoms held. Those are the states that were stable in r²SCAN or might become so, with any other spin that lay lowest in PBEsol but that neither of the two could hold, and the hybrid hasn't tested any other charge. The valence-band top is the perfect cell's highest level, moved by r²SCAN's step from its k-point to the true top, and the gap of 4.1 eV is HSE06's by our DFT code.", "As the Fermi level rises through the gap, the defect's charge goes from +1 to 0, then −1. (+1/0) lies 3.09 eV above the valence-band top and 1.03 eV below the conduction-band bottom. (0/−1) lies 3.54 eV above the valence-band top and 0.58 eV below the conduction-band bottom.", "Counting from the valence-band top, the study from r²SCAN's energies, in the same gap, has (+2/+1) at 0.36 eV; (+1/0) at 2.98 eV; (0/−1) at 3.61 eV.", "At a charge of +1, with one unpaired electron and 97% of the atoms' spin on one Ce, it has 8 N at 2.59 to 3.50 Å and 2 Si at 3.35 to 3.39 Å, where Ba had 8 N at 2.80 to 3.40 Å and 2 Si at 3.31 to 3.34 Å. At a charge of 0, with two unpaired electrons and 89% of the atoms' spin on one Ce, it has 8 N at 2.68 to 3.53 Å and 2 Si at 3.33 to 3.41 Å, where Ba had 8 N at 2.80 to 3.40 Å and 2 Si at 3.31 to 3.34 Å. At a charge of −1, with three unpaired electrons and 81% of the atoms' spin on one Ce, it has 6 N at 2.68 to 3.19 Å and 2 Si at 3.16 to 3.23 Å, where Ba had 8 N at 2.80 to 3.40 Å and 2 Si at 3.31 to 3.34 Å (of which 1 Si is now 3.69 Å away and 2 N are now 3.80 to 3.84 Å away), and lies 0.4 Å off the site.", "In HSE06 some of the charge is in a band at a charge of −4, so that state is left out.", "HSE06 often makes so wide a gap too narrow, by a few tenths of an eV or, in the widest, by over 2 eV, so levels may lie further from one edge or both than is given, and one just inside the true gap may be missed."]}, "run_times": {"this_property": ["Our DFT code, r²SCAN single point (16 atoms, 45 k-points): 7 s on 4 vCPUs (AMD EPYC).", "Our DFT code, HSE06 single point with band energies (16 atoms, 32 k-points, bands at 4 k-points): 44 s on 16 vCPUs (AMD EPYC).", "Our DFT code, r²SCAN single point with band energies (16 atoms, 90 k-points, bands at 4 k-points): 12 s on 4 vCPUs (AMD EPYC).", "Our DFT code, r²SCAN DFPT Γ-point phonons, permittivity and Born charges with their ground state (16 atoms, 45 k-points, further k-points of its own for the field's response): 33 s on 16 vCPUs (AMD EPYC).", "pydefect, finite-size charge corrections, 38 runs: 2 to 3 s each on 4 vCPUs, summing to 88 s.", "Its runs, timed or not, include those on the perfect crystal, and the semilocal search for the defect's structures."]}}